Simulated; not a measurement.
{"formula": "Zn2GeBr6", "space_group": "C2/c", "property": "spin–orbit splittings at the band edges", "method": {"name": "r²SCAN with spin–orbit coupling", "program": "dft", "known_error": "In our tests on 11 semiconductors with no atom heavier than tellurium, r²SCAN's split-off energies were typically 5% under the measured ones (in Carrier and Wei, arXiv:cond-mat/0403409), while its gaps are usually too narrow, and its spin splittings have had only one test against measurement (Sakano et al., arXiv:1205.3005)."}, "notes": ["The bands, and so the gap, were made self-consistent with spin–orbit coupling, with no atom moved.", "The crystal has an inversion, which with time reversal keeps every level twofold, so no band's spins are split.", "Coordinates of k are in the reciprocal axes of the conventional cell.", "The remaining notes are on the crystal's structure and ground state.", "The gap of a halide in r²SCAN+rVV10 is typically 25 to 35% too narrow, by our tests."], "structure": {"cell": {"a": 14.114, "b": 12.396, "c": 6.624, "beta": 114.05}, "sites": [["Zn", "8f", 0.2027, 0.0933, 0.1201], ["Ge", "4e", 0, 0.7256, 0.25], ["Br", "8f", 0.1118, 0.4219, 0.6756], ["Br", "8f", 0.1294, 0.2507, 0.1982], ["Br", "8f", 0.138, 0.0739, 0.7204]], "relaxed_in": "r²SCAN+rVV10", "starting_structure": "a calculated one from the Alexandria database"}, "values": {"r²SCAN_gap_without_the_coupling_eV": 3.04, "r²SCAN_gap_with_the_coupling_eV": 3.01, "valence_top_at": "near k = (1, 0.02, 0)", "conduction_bottom_at": "near k = (1, 0.02, 0)", "valence_spin_splitting_meV": 0, "valence_spin_splitting_coefficient_α_eV_Å": 0, "conduction_spin_splitting_meV": 0, "conduction_spin_splitting_coefficient_α_eV_Å": 0}, "ground_state": {"method": "r²SCAN+rVV10", "program": "dft", "energy_above_hull_meV_per_atom": 39, "magnetic_order": "none"}, "notes_on_the_results": {"notes": ["Without the coupling, neither edge is a threefold level that lies clear of the other bands, so no split-off energy is given."]}, "run_times": {"this_property": ["r²SCAN single point (18 atoms, 18 k-points): 5 s on 4 vCPUs (AMD EPYC).", "r²SCAN single point (18 atoms, 81 k-points): 10 s on 16 vCPUs (Intel Xeon).", "r²SCAN single point with band energies, 3 runs (18 atoms, 18 k-points): from 8 s (bands at 41 k-points) to 16 s (bands at 68 k-points) on 16 vCPUs (Intel Xeon), summing to 32 s.", "r²SCAN+SOC single point with band energies (18 atoms, 18 k-points, with a search for the band edges over many further k-points): 36 s on 16 vCPUs (Intel Xeon).", "Together these used 21 vCPU-minutes."]}}